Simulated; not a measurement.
{"formula": "TiRu7O16", "space_group": "Immm", "property": "relaxed structure and formation energy", "method": {"name": "r²SCAN", "program": "dft", "known_error": "On oxides and halides in our tests, it missed measured formation enthalpies by 0.07 eV per atom and volumes by 1% on average. Its competing phases and elements may have used any of our builds. Put on one zero, their energies agreed within 0.13 meV per atom in nine of ten, but about one magnetic run in fifty ended in another state."}, "notes": ["A learned potential took the relaxation's first steps, and DFT finished it. No distortion of lower symmetry was looked for, except any that an order of spins or orbitals brings, so the crystal may be unstable against one.", "The hull is built from a list of measured and predicted phases of these elements, in the same method. Most of those were relaxed by a learned potential and then loosely by DFT, which in a few left the potential's cell as it was.", "In our tests the cohesive energies of 22 transition metals missed by 0.4 eV per atom on average, and a compound carries its elements' errors in proportion.", "The states at the Fermi level are averaged over about 0.1 eV.", "A label such as Ru1 counts that element's sites, in the structure's order.", "The formation energy is relative to ω-Ti (lower in r²SCAN than its usual form), hcp Ru and O₂ molecules.", "Our list of phases has no other structure of this formula, so none was compared.", "Without a U, r²SCAN can turn an insulating oxide or halide with moments into a metal.", "The calculation leaves out spin–orbit coupling, which is strong on Ru, and can change or remove the moments, and with them the order and any gap.", "r²SCAN can give a metal moments that are too large, or that the real one lacks, and can choose the wrong order."], "values": {"formation_energy_eV_per_atom": -1.438, "energy_above_hull_meV_per_atom": 22, "cohesive_energy_eV_per_atom": 5.36, "band_gap_eV": 0.0, "states_at_fermi_level_per_eV_per_atom": 0.31, "unenhanced_sommerfeld_coefficient_mJ_per_K2_per_mol_of_atoms": 0.73, "density_g_per_cm3": 6.65, "volume_Å3_per_atom": 10.53, "magnetic_order": "ferrimagnetic", "kind_of_order_is_decided_in_this_method": true, "net_moment_μB_per_formula_unit": 1.96, "dimensions_of_bonding": 3, "is_polar": false, "nearest_neighbours_Å": {"Ru–O": 1.93, "Ti–O": 1.96}, "neighbours": {"Ti": "6 O (2 at 1.96 and 4 at 1.97 Å) [TiO₆ octahedron, angles 80 to 100°]", "Ru1, Ru2, Ru3 and Ru4": "6 O at 1.93 to 2.00 Å [RuO₆ octahedron, angles 77 to 102°]", "O1": "1 Ti at 1.96 Å and 2 Ru at 1.99 Å", "O2, O3 and O5": "3 Ru at 1.93 to 2.00 Å", "O4": "2 Ru at 1.94 and 2.00 Å and 1 Ti at 1.97 Å"}, "shortest_distances_of_other_pairs_Å": {"Ti–Ru": 3.06, "Ru–Ru": 3.06}, "lowest_mixture_of_other_formulas": [{"formula": "RuO2", "space_group": "P4_2/mnm", "share_of_atoms": 0.875, "formation_energy_eV_per_atom": -1.193, "structure_is_from": "the Materials Project"}, {"formula": "TiO2", "space_group": "I4_1/amd", "share_of_atoms": 0.125, "formation_energy_eV_per_atom": -3.326, "structure_is_from": "the Materials Project"}], "energy_above_that_mixture_meV_per_atom": 22}, "structure": {"cell": {"a": 6.401, "b": 6.406, "c": 12.325}, "sites": [["Ti", "2a", 0, 0, 0], ["Ru", "2c", 0.5, 0.5, 0], ["Ru", "4i", 0, 0, 0.2483], ["Ru", "4j", 0.5, 0, 0.126], ["Ru", "4j", 0.5, 0, 0.3744], ["O", "4e", 0.3061, 0, 0], ["O", "4f", 0.1958, 0.5, 0], ["O", "8l", 0, 0.1962, 0.374], ["O", "8l", 0, 0.1973, 0.1222], ["O", "8m", 0.3018, 0, 0.2499]], "relaxed_in": "r²SCAN", "before_relaxation": {"source": "an ordered model of a disordered alloy, made by putting other elements into a structure from the Materials Project or the Crystallography Open Database and relaxing it with the learned potential PET-OMat", "space_group": "Immm", "cell": {"a": 6.397, "b": 6.426, "c": 12.449}, "sites": [["Ti", "2a", 0, 0, 0], ["Ru", "2c", 0.5, 0.5, 0], ["Ru", "4i", 0, 0, 0.2496], ["Ru", "4j", 0.5, 0, 0.1253], ["Ru", "4j", 0.5, 0, 0.3743], ["O", "4e", 0.3063, 0, 0], ["O", "4f", 0.1932, 0.5, 0], ["O", "8l", 0, 0.1946, 0.3749], ["O", "8l", 0, 0.1955, 0.1237], ["O", "8m", 0.3055, 0, 0.2499]]}}, "notes_on_the_results": {"notes": ["Through its 6 O, Ti shares edges with 2 Ru, and corners with 8 Ru. Through its 6 O, Ru1 shares edges with 2 Ru, and corners with 8 Ru (Ru–O–Ru 129°). Through its 6 O, Ru2 shares edges with 1 Ti and 1 Ru, and corners with 8 Ru (Ru–O–Ru 128 to 130°). Through their 6 O, Ru3 and Ru4 each share edges with 2 Ru, and corners with 2 Ti and 6 Ru (Ru–O–Ru 128 to 130°).", "The TiO₂ in the mixture lies 14 meV per atom below its usual form, which is in space group P4_2/mnm (COD 9001681)."]}, "run_times": {"relaxation_and_ground_state": ["The learned potential PET-MAD, first guess at the structure, which DFT may not use (24 atoms): 13 s on 4 vCPUs (AMD EPYC).", "r²SCAN single point (24 atoms, 36 k-points, spin-polarised): 8.7 min on 4 vCPUs (Intel Xeon 6975P-C).", "r²SCAN single point, 9 runs (24 atoms, 5×5×5 k-mesh, spin-polarised, light settings): 24 s to 2.8 min each on 16 vCPUs (AMD EPYC), summing to 19 min.", "r²SCAN relaxation (24 atoms, 147 k-points, spin-polarised, 7 steps): 5 s on one H100 GPU.", "r²SCAN relaxation (24 atoms, 147 k-points, spin-polarised, 9 steps): 77 s on 16 vCPUs (AMD EPYC).", "r²SCAN single point (24 atoms, 5×5×5 k-mesh, light settings): 15 s on 4 vCPUs (AMD EPYC).", "r²SCAN single point, 9 runs (spin-polarised): from 9 s (24 atoms, 5×5×5 k-mesh, light settings) to 46 s (24 atoms, 360 k-points) on 16 vCPUs (AMD EPYC), summing to 3.2 min.", "r²SCAN single point with band energies (24 atoms, 360 k-points, bands at 152 k-points, spin-polarised): 38 s on 16 vCPUs (AMD EPYC).", "Together these used 7.1 vCPU-hours and 5 s of an H100."]}}